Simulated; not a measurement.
{"formula": "LiGaV4O8", "space_group": "I-4", "property": "refractive index and optical absorption", "method": {"name": "r²SCAN+U by independent particles, moved to HSE06's gap, without excitons, local fields, phonons or spin–orbit coupling", "program": "dft", "known_error": "We have no test on magnets, and in our tests on 54 other crystals with direct gaps over 1.2 eV, it missed the refractive index measured below the gap by 3% on average."}, "notes": ["In a magnet one shift for all transitions is crude, and those within an ion's own shell, which colour many such crystals, are missing.", "The onsets share the error of HSE06's gap. In our tests on seven magnetic oxides of Ti or V, HSE06's gap was 0.9 to 2.2 eV wider than the measured one.", "The remaining notes are on the crystal's structure and ground state.", "In our tests on oxides, the gap in r²SCAN with a U missed measured ones by 0.5 eV on average, and was about as often too wide as too narrow.", "r²SCAN+U can choose the wrong magnetic order, or give one to a crystal that really has none.", "With a U, an order of the d orbitals can distort a crystal far more than it really does."], "caution": "Some of these results are doubtful; see the notes after them.", "structure": {"cell": {"a": 5.921, "c": 8.261}, "sites": [["Li", "2a", 0, 0, 0], ["Ga", "2c", 0, 0.5, 0.25], ["V", "8g", 0.0002, 0.2564, 0.6296], ["O", "8g", 0.0054, 0.2408, 0.3806], ["O", "8g", 0.009, 0.7306, 0.8646]], "relaxed_in": "r²SCAN+U (U = 1 eV on V)", "starting_structure": "a guess, made by putting other elements into another crystal's structure, and relaxing or resizing it with learned potentials"}, "values": {"refractive_index_at_long_wavelengths": 2.16, "electronic_permittivity": 4.65, "refractive_index_at_589_nm": 2.29, "refractive_index_at_589_nm_by_polarisation": {"across c": 2.23, "along c": 2.4}, "birefringence_at_long_wavelengths": 0.124, "birefringence_at_589_nm": 0.202, "abbe_number": 7.6, "onset_of_direct_absorption_at_1_per_μm_eV": 2.87, "onset_above_band_gap_eV": 0.16, "onset_of_direct_absorption_at_10_per_μm_eV": 2.95, "direct_absorption_at_589_nm_per_μm": 0, "efficiency_of_an_ideal_solar_cell_0.5_μm_thick_by_direct_absorption_percent": 5.4}, "ground_state": {"method": "r²SCAN+U", "program": "dft", "energy_above_hull_meV_per_atom": 3, "magnetic_order": "antiferromagnetic"}, "notes_on_the_results": {"notes": ["Every transition is moved up by 1.43 eV, which makes the least direct gap 2.87 eV, as in HSE06. The band gap in HSE06 is 2.71 eV, and without phonons nothing is absorbed between the two.", "The transition across r²SCAN+U's least direct gap is weak: its Kane energy 2|p|²/m is 0.07 eV, as a mean over polarisations (0.00 across c and 0.22 along c). No transition at that point up to 3.0 eV higher has a mean Kane energy of 1 eV. But absorption is strong just above that gap, so the transition across the least direct gap doesn't describe the edge.", "The polarisations' onsets lie close together: their spread, from where one reaches 1 per μm to where all do, is 0.06 eV.", "Up to 10 eV, the mean ε₂, smoothed by 0.1 eV, has peaks of 4.8 at 3.3 eV, 2.1 at 4.5 eV, 2.3 at 5.7 eV and 7.8 at 9.2 eV.", "Sunlight (AM1.5G) offers 3.9 mA/cm² above the band gap of 2.71 eV, of which a film 500 nm thick on a mirror, with no reflection at its front, absorbs 2.4 by direct transitions. With only the radiative loss of a perfect absorber with that gap, a film's efficiency would be 5.4%.", "The order of its spins splits polarisations that the given structure makes alike, so the spread of the onsets is unsure, and the birefringence may owe something to that order.", "The remaining notes are on the crystal's structure and ground state.", "The crystal's relaxation began in space group F-43m with 14 atoms in the primitive cell, and didn't keep that symmetry."]}, "run_times": {"this_property": ["HSE06 single point with band energies (28 atoms, 24 k-points, bands at 6 k-points, spin-polarised): 62 s on 16 vCPUs (Intel Xeon).", "r²SCAN+U single point with independent-particle optics (28 atoms, 150 k-points, 75-point k-mesh for the optics, 226 bands, k·p interpolation between the k-points, spin-polarised): 4.2 min on 16 vCPUs (Intel Xeon).", "r²SCAN+U single point with independent-particle optics (28 atoms, 150 k-points, 1 k-point for the optics, 75 empty bands, spin-polarised): 3.7 min on 16 vCPUs (Intel Xeon).", "Together these used 2.4 vCPU-hours."]}}